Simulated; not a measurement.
{"subject": "GaN with Sc on 6.25% of the Ga sites (2.7×10²¹ cm⁻³)", "series": ["Dopants on 6.25% of the Ga sites of GaN (2.7×10²¹ cm⁻³)", "Sc on Ga in GaN"], "host": {"name": "GaN", "space_group": "P6_3mc", "conventional_vectors_ang": {"a": [1.592, 2.757, 0.0], "b": [1.592, -2.757, 0.0], "c": [0.0, 0.0, -5.184]}, "about": "Its lattice was relaxed beforehand in our DFT code, with r²SCAN.", "conduction_edge_at": "Γ", "valence_edge_at": "Γ"}, "cell": {"about": "One neutral dopant in a periodic cell with the undoped lattice, so the dopants form an ordered array, all of them substitutional, with no pairs, clusters or compensating defects. It doesn't show whether so much can be dissolved, or how much of it would be active in a real sample. In particular, one neutral dopant can't form a negative DX centre by taking another's electron.", "formula": "Ga15N16Sc", "nearest_dopants_apart_ang": 6.4, "vectors_ang": [[3.184, -5.515, 0.0], [-3.184, -5.515, 0.0], [0.0, 0.0, -10.369]]}, "structure": {"method": "r²SCAN in VASP 6.6.1 (our patched build), on a k-mesh of 4×4×4, shifted off Γ, with our own optimiser. PBEsol first relaxed 6 starts with no symmetry in a cell of 72 atoms: the dopant on its site, with its neighbours moved out or in, with a bond broken in either of two ways, and shaken. r²SCAN then relaxed the lowest few there, each with the symmetry that it nearly had, and the best once more with no symmetry and a bond stretched. The lowest, and up to three others that might be lower at this concentration, were then relaxed in this cell. A form with less symmetry is taken only if it's lower by about 0.03 eV. In r²SCAN, a dopant whose valence differs from the replaced atom's began with a moment, and unless one is given lost it, or was lower without it. A hybrid's own relaxation, which wasn't run, might trap a carrier that this leaves free.", "site": "Ga site, beside 4 N", "point_group": "3m", "keeps_the_site's_symmetry": true, "dopant's_move_ang": 0.01, "bonds_ang": ["N 2.032", "N 2.032", "N 2.032", "N 2.067"], "the_replaced_atom's_bonds_ang": ["N 1.946", "N 1.946", "N 1.946", "N 1.954"], "atoms_near_the_dopant_ang": ["Sc 0.000 0.000 0.000", "N 0.000 1.915 -0.678", "N -1.659 -0.958 -0.678", "N 1.659 -0.958 -0.678", "N 0.000 0.000 2.067"]}, "lattice_strain": {"method": "r²SCAN in VASP 6.6.1 (our patched build): the doped cell's stress, less the undoped cell's and corrected for the plane waves' cutoff and the forces left on its atoms, over the host's stiffness. This is the strain that would free the cell, to first order, averaged over the dopant's orientations. It includes the free carriers' own effect. The bands below are at the undoped lattice, and the gap's further change is the undoped host's under this strain, in r²SCAN.", "known_error": "Against measured lattices, for 17 dopants in Si, Ge, diamond, GaAs, GaSb and two oxides, the median error in the strain over the dopants' density was 0.25 Å³, or 9%, with every sign right, which passed our check. In those oxides, Nb's in SrTiO₃ was 1% too large, and Sn's in In₂O₃ 37% too small. It has no layered host.", "mean_linear_strain_percent": 0.534, "by_axis_percent": {"across c": 0.603, "along c": 0.395}, "linear_strain_over_the_dopants'_density_ang3": 1.94, "gap's_further_change_eV": -0.103}, "bands": {"method": "Each method is a self-consistent run in VASP 6.6.1 (our patched build) on the structure above, with a Gaussian smearing of 0.08 eV and no spin–orbit coupling. Our own script unfolds its orbitals by projecting them on the host's Bloch states. A doped cell's band edge is where most of the weight of the host's edge state has gone, so the dopant's own states may lie in the gap beyond it. Where the dopant splits degenerate states, an edge or valley is the mean of those that fold onto one k-point of the cell. Changes are from the same cell with no dopant, and an edge's own shift is against the mean potential at the cores of the host's atoms beyond the dopant's neighbours. A share on an atom is that of the weight within all the atoms' spheres. Carriers count as free where over half of their orbital (or 35%, if that gives a whole number of them) lies on the host's few states nearest the edge, or nearly all on its nearest dozen, and the edge itself holds some. Two filled orbitals that share one such state evenly count as one. The plane waves reach 430 eV, with the PAW files Ga_d_GW, N_GW and Sc_sv. The array folds host states near the conduction edge onto each other, and the dopant's self-consistent potential mixes them. The scattering potential is the root-mean-square matrix element between those that first become nearly level, about 1.21 eV from the edge and 0.61 Å⁻¹ apart, times the cell's volume. Where a second band is nearly level at the same wavevector, the mean includes the element with it too, which may be zero by symmetry. In the Born approximation the rate of scattering between them goes as its square. It isn't a mobility, and says nothing of scattering between other states. It's left out where the dopant mixes them strongly with further levels. Levels are from the doped cell's valence edge, and their ranges are over the k-points that were run. The dopant's own are the states with over a quarter of their weight on it, within the energies that were looked at.", "known_error": "For 11 isovalent dopants in tetrahedral hosts and In₂O₃, HSE06's change of gap, with the lattice free, always had the measured sign, and a median error of 0.02 eV, or 18% (15 to 34% in the meta-GGAs). It missed our check on the differences between one host's dopants. In our tests on F in ZnO and Al in Si, a cutoff of 620 eV with finer grids moved the meta-GGAs' change of gap, Fermi level and mass by at most 1%. For Al in 54 atoms of Si, a finer k-mesh moved HSE06's by 3%, 1% and under 1%. The array's shape matters. For 147 dopants in two shapes of cell, scaled to one concentration, r²SCAN's change of gap differed by a median of 0.012 eV (28% of it), and for one in ten by over 0.04 eV, or more than its own size. ", "HSE06, a screened hybrid": {"k_mesh": "3×3×3, through Γ", "spin": "It was run without spin.", "outcome": "It gives no free carriers.", "undoped_gap_eV": 3.199, "gap_change_eV": 0.198, "conduction_edge": {"shift_eV": 0.099, "weight_kept_percent": 96, "on_the_dopant_percent": 0.7}, "valence_edge": {"shift_eV": -0.099, "weight_kept_percent": 91, "on_the_dopant_percent": 1.0}, "gap_between_the_cell's_filled_and_empty_bands_at_the_k_points_run_eV": 3.397, "conduction_band_at_the_level_that_one_electron_for_each_dopant_would_reach": {"slope_over_the_undoped_band's": 0.97, "with_only_the_seven_nearest_put_down_to_the_array": 0.95, "with_the_array's_own_slowing": 0.94, "weight_kept_percent": 90, "on_the_dopant_percent": 3.6, "mostly_in_its_shell": "d", "on_the_replaced_atom_when_undoped_percent": 2.1}, "scattering_potential_for_electrons_eV_ang3": 7.0, "dopant's_own_levels": [{"shell": "d", "lies": "in the conduction band", "mean_eV": 6.18, "range_eV": [5.47, 7.16], "filled_percent": 0, "on_the_dopant_percent": 49}], "energies_looked_at_eV": [-1.1, 6.9]}, "r²SCAN, a meta-GGA": {"k_mesh": "6×6×6, shifted off Γ", "spin": "It was run without spin.", "outcome": "It gives no free carriers.", "undoped_gap_eV": 2.327, "gap_change_eV": 0.205, "conduction_edge": {"shift_eV": 0.112, "weight_kept_percent": 96, "on_the_dopant_percent": 0.8}, "valence_edge": {"shift_eV": -0.094, "weight_kept_percent": 91, "on_the_dopant_percent": 1.0}, "gap_between_the_cell's_filled_and_empty_bands_at_the_k_points_run_eV": 2.532, "conduction_band_at_the_level_that_one_electron_for_each_dopant_would_reach": {"slope_over_the_undoped_band's": 0.97, "with_only_the_seven_nearest_put_down_to_the_array": 0.95, "with_the_array's_own_slowing": 0.94, "weight_kept_percent": 90, "on_the_dopant_percent": 4.0, "mostly_in_its_shell": "d", "on_the_replaced_atom_when_undoped_percent": 2.2}, "scattering_potential_for_electrons_eV_ang3": 11.0, "dopant's_own_levels": [{"shell": "d", "lies": "in the conduction band", "mean_eV": 5.2, "range_eV": [4.52, 6.85], "filled_percent": 0, "on_the_dopant_percent": 50}], "energies_looked_at_eV": [-1.0, 6.0]}, "TASK, a meta-GGA made for band gaps": {"k_mesh": "6×6×6, shifted off Γ", "spin": "It was run without spin.", "outcome": "It gives no free carriers.", "undoped_gap_eV": 2.987, "gap_change_eV": 0.214, "conduction_edge": {"shift_eV": 0.115, "weight_kept_percent": 96, "on_the_dopant_percent": 0.6}, "valence_edge": {"shift_eV": -0.099, "weight_kept_percent": 91, "on_the_dopant_percent": 1.0}, "gap_between_the_cell's_filled_and_empty_bands_at_the_k_points_run_eV": 3.2, "conduction_band_at_the_level_that_one_electron_for_each_dopant_would_reach": {"slope_over_the_undoped_band's": 0.96, "with_only_the_seven_nearest_put_down_to_the_array": 0.95, "with_the_array's_own_slowing": 0.94, "weight_kept_percent": 89, "on_the_dopant_percent": 4.3, "mostly_in_its_shell": "d", "on_the_replaced_atom_when_undoped_percent": 2.3}, "scattering_potential_for_electrons_eV_ang3": 12.0, "dopant's_own_levels": [{"shell": "d", "lies": "in the conduction band", "mean_eV": 5.78, "range_eV": [5.23, 6.93], "filled_percent": 0, "on_the_dopant_percent": 55}], "energies_looked_at_eV": [-1.1, 6.7]}, "LAK, a meta-GGA made for gaps and bonding": {"k_mesh": "6×6×6, shifted off Γ", "spin": "It was run without spin.", "outcome": "It gives no free carriers.", "undoped_gap_eV": 2.704, "gap_change_eV": 0.202, "conduction_edge": {"shift_eV": 0.107, "weight_kept_percent": 96, "on_the_dopant_percent": 0.8}, "valence_edge": {"shift_eV": -0.095, "weight_kept_percent": 91, "on_the_dopant_percent": 1.0}, "gap_between_the_cell's_filled_and_empty_bands_at_the_k_points_run_eV": 2.905, "conduction_band_at_the_level_that_one_electron_for_each_dopant_would_reach": {"slope_over_the_undoped_band's": 0.96, "with_only_the_seven_nearest_put_down_to_the_array": 0.94, "with_the_array's_own_slowing": 0.93, "weight_kept_percent": 88, "on_the_dopant_percent": 5.1, "mostly_in_its_shell": "d", "on_the_replaced_atom_when_undoped_percent": 2.3}, "scattering_potential_for_electrons_eV_ang3": 10.0, "dopant's_own_levels": [{"shell": "d", "lies": "in the conduction band", "mean_eV": 5.42, "range_eV": [4.82, 6.54], "filled_percent": 0, "on_the_dopant_percent": 54}], "energies_looked_at_eV": [-1.0, 6.4]}, "agreement": "The methods agree on the number of free carriers. At the undoped lattice the gap widens in HSE06, r²SCAN, TASK and LAK."}, "run_times": ["PBEsol relaxation of a doped cell in VASP, 6 runs (72 atoms): 183 to 519 s each on 8 vCPUs (AMD EPYC).", "r²SCAN relaxation of a doped cell in VASP, 2 runs (72 atoms): 1,000 to 1,523 s each on 32 vCPUs (AMD EPYC).", "r²SCAN relaxation of a doped cell in VASP (32 atoms): 632 s on 16 vCPUs (Intel Xeon).", "r²SCAN stress of the doped cell in VASP (32 atoms): 668 s on 16 vCPUs (Intel Xeon).", "r²SCAN stress of the undoped cell in VASP (32 atoms): 796 s on 16 vCPUs (AMD EPYC).", "r²SCAN bands of the doped cell in VASP (32 atoms): 439 s on 16 vCPUs (AMD EPYC).", "r²SCAN bands of the undoped cell in VASP (32 atoms): 345 s on 16 vCPUs (AMD EPYC).", "TASK bands of the doped cell in VASP (32 atoms): 608 s on 16 vCPUs (AMD EPYC).", "TASK bands of the undoped cell in VASP (32 atoms): 553 s on 16 vCPUs (AMD EPYC).", "LAK bands of the doped cell in VASP (32 atoms): 544 s on 16 vCPUs (AMD EPYC).", "LAK bands of the undoped cell in VASP (32 atoms): 384 s on 16 vCPUs (AMD EPYC).", "HSE06 bands of the doped cell in VASP (32 atoms): 3,577 s on 32 vCPUs (AMD EPYC).", "HSE06 bands of the undoped cell in VASP (32 atoms): 2,737 s on 32 vCPUs (AMD EPYC)."]}